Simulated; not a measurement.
{"formula": "ZnBeTe2", "space_group": "P-4m2", "property": "spin–orbit splittings at the band edges", "method": {"name": "r²SCAN with spin–orbit coupling", "program": "dft", "known_error": "In our tests on 11 semiconductors with no atom heavier than tellurium, r²SCAN's split-off energies were typically 5% under the measured ones (in Carrier and Wei, arXiv:cond-mat/0403409), while its gaps are usually too narrow, and its spin splittings have had only one test against measurement (Sakano et al., arXiv:1205.3005)."}, "notes": ["The bands, and so the gap, were made self-consistent with spin–orbit coupling, with no atom moved.", "The remaining notes are on the crystal's structure and ground state.", "The gap in r²SCAN+rVV10 is typically 20 to 30% too narrow, by our tests.", "With spin–orbit coupling a gap in r²SCAN+rVV10 is usually too narrow, so it needn't be nearer the real one than the gap without."], "values": {"r²SCAN_gap_without_the_coupling_eV": 2.05, "r²SCAN_gap_with_the_coupling_eV": 1.77, "valence_top_at": "Γ", "conduction_bottom_at": "M", "valence_split_off_energy_eV": 0.89, "valence_spin_splitting_meV": 0, "valence_spin_splitting_coefficient_α_eV_Å": "under 0.05", "conduction_spin_splitting_meV": 0, "conduction_spin_splitting_coefficient_α_eV_Å": 0.19}, "structure": {"cell": {"a": 4.132, "c": 5.899}, "sites": [["Zn", "1a", 0, 0, 0], ["Be", "1c", 0.5, 0.5, 0.5], ["Te", "2g", 0, 0.5, 0.2703]], "relaxed_in": "r²SCAN+rVV10", "starting_structure": "a calculated one, made by putting other elements into a structure from the Materials Project or the Crystallography Open Database and relaxing it with the learned potential PET-OMat"}, "ground_state": {"method": "r²SCAN+rVV10", "program": "dft", "energy_above_hull_meV_per_atom": 18, "magnetic_order": "none"}, "notes_on_the_results": {"notes": ["Without the coupling, the valence edge at Γ has three levels within 188 meV. With it, the second pair of levels there lies 115 meV lower than the first, and the third 957 meV lower. That fits one threefold level which the crystal field has split, with a split-off energy of 886 meV, though the levels' orbitals weren't examined.", "Without the coupling, the conduction edge isn't a threefold level that lies clear of the other bands, so it gets no split-off energy.", "Spins at the valence edge: the band's two branches lie within 1 meV of each other. Near Γ they have no splitting that is linear in k, or one with a coefficient under 0.05 eV Å. The fit gives about 0.026, which is too small to be resolved here.", "Spins at the conduction edge: the band's two branches lie within 1 meV of each other. Near M they part by 2αk, with a linear coefficient α of 0.19 eV Å across [0 0 1] and next to nothing along it. The spins turn the opposite way to k as k goes round the point, in Dresselhaus's pattern. Their component along any one axis makes up at most 50% of their squared length, with each direction of k weighted by its splitting squared. Rashba's pattern makes up 0% of the spins' squared length, with the same weights."]}, "run_times": {"this_property": ["r²SCAN single point, 2 runs (4 atoms): 4 s (96 k-points) and 8 s (392 k-points) on 4 vCPUs (AMD EPYC).", "r²SCAN single point with band energies, 3 runs (4 atoms, 96 k-points): from 4 s (bands at 16 k-points) to 9 s (bands at 79 k-points) on 4 vCPUs (AMD EPYC), summing to 19 s.", "r²SCAN+SOC single point with band energies (4 atoms, 96 k-points, with a search for the band edges over many further k-points): 8 s on 16 vCPUs (AMD EPYC).", "Together these used 4.2 vCPU-minutes."]}}